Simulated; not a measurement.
{"material": "amorphous AlLaO₃ on Ge", "family": "amorphous insulators on silicon, germanium and other cubic channels", "design": {"channel": "Ge", "host": "Al", "guest": "La", "share": 0.5, "nitrogen": 0}, "what": "one cell of amorphous AlLaO₃", "formula": "Al21La21O63", "method": "Quenched from the melt with the learned potential PET-MAD, which also gave the vibrations, and relaxed with its cell in r²SCAN (our DFT code). The gap with vibrations is from one snapshot, so its difference from the gap at rest is noisy. A gap is at Γ. It passes over one filled level for every 20 anions, and up to as many empty ones that are spread over fewer than ten atoms. The optical permittivity is from r²SCAN in VASP.", "check_against_measurements": {"summary": "This method failed its check, against internal photoemission from one group on 12 channels and photoemission from seven groups on silicon. Between channels, a change in the insulator's conduction edge over the channel's valence edge was 0.68 eV off (root mean square), where 0.5 was allowed and predicting no change gives 0.70. A change of insulator was 0.69 eV off for electrons, against 0.64, and 0.87 for holes, against 0.92. Without silica, both were about twice as far off as predicting no change. Against internal photoemission, the conduction edges of insulators other than silica lay 0.5 eV too low on silicon, on average, and 0.5 eV too high on germanium. Barriers for holes were 0.7 eV too high on average, and Al₂O₃'s and HfO₂'s on silicon 0.9 to 2.3 eV too high. Nine of the alloy channels weren't compared, SiGe among them. The channel's gap, which the barrier for electrons subtracts, is unchecked, as are the density, the permittivity and the bonds.", "properties": {}}, "caveats": ["By our own rule, a cell is partly crystallised if its cations' strongest Bragg peak is over half a perfect crystal's. Glassy ones have 0.15 to 0.4 of it, and some lie between.", "The hybrid's gaps of these glasses can miss those of real films by about 2 eV either way. Silica's is 9.9 eV against a measured 8.9 (Afanas'ev and Stesmans, 2000)."], "quench_ps": 13.8, "partly_crystallised": false, "density_g_cm3": 4.924, "optical_permittivity_zz": 3.543, "gap_ev": {"r2scan": 4.278, "hse06": 5.325, "dielectric_dependent_pbe0": 6.351, "dielectric_dependent_pbe0_with_vibrations": 6.226}, "cations": {"Al": {"anions_around": 4.238, "median_bond_angstrom": 1.776}, "La": {"anions_around": 6.81, "median_bond_angstrom": 2.515}}, "largest_force_left_ev_angstrom": 0.02, "structure_from_learned_potential": {"lattice_angstrom": [[11.505, 0.0, 0.0], [0.0, 11.505, 0.0], [0.0, 0.0, 11.505]], "sites_fractional": [["O", 0.6328, 0.6918, 0.4976], ["O", 0.2413, 0.7911, 0.7175], ["O", 0.5771, 0.6267, 0.2576], ["O", 0.1214, 0.015, 0.3341], ["O", 0.3946, 0.9307, 0.5239], ["O", 0.8794, 0.4114, 0.9894], ["La", 0.806, 0.1142, 0.4344], ["La", 0.3601, 0.2691, 0.5023], ["La", 0.4283, 0.7554, 0.175], ["O", 0.633, 0.3249, 0.2561], ["Al", 0.0263, 0.7611, 0.061], ["O", 0.0738, 0.3915, 0.2272], ["O", 0.991, 0.9156, 0.7511], ["La", 0.9826, 0.0527, 0.9093], ["La", 0.3193, 0.0043, 0.6963], ["O", 0.1242, 0.5249, 0.9658], ["Al", 0.1119, 0.8279, 0.7963], ["La", 0.0776, 0.3272, 0.9615], ["O", 0.549, 0.9113, 0.1421], ["O", 0.8818, 0.2575, 0.3077], ["Al", 0.8253, 0.8085, 0.8997], ["Al", 0.2724, 0.501, 0.9941], ["Al", 0.5949, 0.4405, 0.8518], ["O", 0.502, 0.3996, 0.7319], ["O", 0.681, 0.3009, 0.5128], ["O", 0.8894, 0.8339, 0.5647], ["Al", 0.1143, 0.106, 0.4543], ["O", 0.9863, 0.1827, 0.0665], ["O", 0.4014, 0.5904, 0.6146], ["O", 0.2728, 0.5242, 0.4142], ["Al", 0.0083, 0.3262, 0.3525], ["O", 0.3285, 0.9105, 0.2827], ["O", 0.8704, 0.9827, 0.3042], ["O", 0.8867, 0.6463, 0.9124], ["La", 0.4059, 0.7269, 0.8374], ["O", 0.1684, 0.2126, 0.8225], ["Al", 0.6517, 0.3883, 0.3925], ["O", 0.9663, 0.6328, 0.1281], ["O", 0.9855, 0.1198, 0.5332], ["Al", 0.8949, 0.7102, 0.6565], ["O", 0.3718, 0.2155, 0.3033], ["O", 0.5886, 0.1702, 0.8693], ["O", 0.0102, 0.6216, 0.4221], ["La", 0.0712, 0.2776, 0.657], ["Al", 0.278, 0.9682, 0.9784], ["Al", 0.4127, 0.5769, 0.4529], ["Al", 0.322, 0.8462, 0.4228], ["O", 0.1139, 0.8095, 0.1809], ["O", 0.2168, 0.03, 0.105], ["O", 0.7432, 0.0182, 0.6237], ["La", 0.9756, 0.8329, 0.3851], ["O", 0.6083, 0.5929, 0.8286], ["Al", 0.8431, 0.9242, 0.6974], ["La", 0.6467, 0.5379, 0.6181], ["O", 0.3843, 0.0612, 0.9214], ["O", 0.6929, 0.7898, 0.9749], ["O", 0.3509, 0.8369, 0.9949], ["O", 0.0955, 0.739, 0.9239], ["O", 0.2792, 0.3472, 0.0294], ["O", 0.5187, 0.4628, 0.4414], ["O", 0.5014, 0.8893, 0.7545], ["O", 0.6231, 0.0108, 0.3929], ["La", 0.1785, 0.6411, 0.5697], ["Al", 0.0316, 0.6004, 0.8594], ["O", 0.7978, 0.9671, 0.8522], ["O", 0.3323, 0.5226, 0.8513], ["O", 0.1344, 0.2456, 0.3906], ["O", 0.4487, 0.1671, 0.6567], ["La", 0.5887, 0.8835, 0.5528], ["O", 0.4046, 0.7198, 0.4003], ["Al", 0.3678, 0.4736, 0.7102], ["La", 0.5863, 0.984, 0.9322], ["O", 0.3096, 0.5635, 0.1294], ["La", 0.2083, 0.2217, 0.1997], ["O", 0.8466, 0.5783, 0.602], ["O", 0.9146, 0.2392, 0.8078], ["O", 0.995, 0.4572, 0.7902], ["La", 0.5206, 0.0806, 0.2472], ["La", 0.5176, 0.4675, 0.1508], ["O", 0.7924, 0.7495, 0.3137], ["O", 0.2217, 0.126, 0.562], ["Al", 0.19, 0.937, 0.2237], ["O", 0.9754, 0.3967, 0.4837], ["La", 0.7995, 0.2531, 0.1281], ["O", 0.7136, 0.5544, 0.063], ["O", 0.7931, 0.7775, 0.7483], ["O", 0.7254, 0.3954, 0.7834], ["O", 0.4961, 0.6448, 0.0177], ["O", 0.5349, 0.3813, 0.9743], ["Al", 0.8633, 0.5592, 0.0393], ["Al", 0.8668, 0.3832, 0.8345], ["La", 0.3939, 0.2502, 0.8714], ["Al", 0.6384, 0.6493, 0.9712], ["O", 0.6907, 0.0911, 0.1188], ["Al", 0.8993, 0.5262, 0.4687], ["La", 0.1416, 0.5751, 0.2523], ["O", 0.2624, 0.3869, 0.646], ["O", 0.1722, 0.9565, 0.87], ["O", 0.7564, 0.5103, 0.3975], ["La", 0.7546, 0.8913, 0.1751], ["Al", 0.6877, 0.6517, 0.3579], ["O", 0.034, 0.6828, 0.7204], ["La", 0.6543, 0.1989, 0.6929], ["O", 0.9173, 0.8626, 0.021], ["O", 0.1802, 0.7982, 0.4542]]}, "structure_after_r2scan": {"lattice_angstrom": [[11.285, -0.105, -0.1], [-0.105, 11.758, -0.065], [-0.1, -0.065, 11.418]], "sites_fractional": [["O", 0.6152, 0.6736, 0.4903], ["O", 0.2488, 0.7979, 0.7172], ["O", 0.5427, 0.6118, 0.2846], ["O", 0.1313, 0.0276, 0.3319], ["O", 0.4004, 0.9652, 0.5135], ["O", 0.8716, 0.4147, 0.9845], ["La", 0.8069, 0.1047, 0.428], ["La", 0.3881, 0.2734, 0.5152], ["La", 0.4112, 0.7543, 0.17], ["O", 0.6238, 0.3373, 0.2506], ["Al", 0.03, 0.7606, 0.0587], ["O", 0.0657, 0.3849, 0.2225], ["O", 0.9873, 0.9025, 0.7514], ["La", 0.9787, 0.0464, 0.9072], ["La", 0.3221, 0.0086, 0.6956], ["O", 0.1124, 0.5223, 0.9726], ["Al", 0.1144, 0.8227, 0.795], ["La", 0.0731, 0.3245, 0.9674], ["O", 0.5457, 0.8993, 0.1417], ["O", 0.8671, 0.253, 0.3008], ["Al", 0.8222, 0.8017, 0.8962], ["Al", 0.2643, 0.5063, 0.9938], ["Al", 0.6006, 0.4354, 0.8568], ["O", 0.4948, 0.3998, 0.742], ["O", 0.661, 0.2744, 0.5018], ["O", 0.8861, 0.8256, 0.5595], ["Al", 0.117, 0.1125, 0.4565], ["O", 0.9688, 0.1814, 0.0558], ["O", 0.4127, 0.6036, 0.64], ["O", 0.3002, 0.5613, 0.3936], ["Al", 0.9966, 0.3225, 0.3473], ["O", 0.3312, 0.9183, 0.2773], ["O", 0.8807, 0.9712, 0.3048], ["O", 0.8868, 0.6441, 0.9107], ["La", 0.4129, 0.727, 0.8321], ["O", 0.1808, 0.2275, 0.8267], ["Al", 0.6479, 0.3812, 0.3957], ["O", 0.9691, 0.6375, 0.13], ["O", 0.9861, 0.1207, 0.5347], ["Al", 0.8999, 0.7077, 0.6544], ["O", 0.3756, 0.2185, 0.307], ["O", 0.6075, 0.1664, 0.8787], ["O", 0.0156, 0.6177, 0.4241], ["La", 0.0791, 0.2858, 0.6536], ["Al", 0.2785, 0.9694, 0.976], ["Al", 0.4548, 0.6033, 0.4243], ["Al", 0.323, 0.8692, 0.4232], ["O", 0.1181, 0.8141, 0.1802], ["O", 0.2152, 0.0328, 0.1009], ["O", 0.7426, 0.009, 0.6185], ["La", 0.9767, 0.8221, 0.3828], ["O", 0.6137, 0.5843, 0.8413], ["Al", 0.8388, 0.9137, 0.6927], ["La", 0.6422, 0.5408, 0.63], ["O", 0.3867, 0.0624, 0.922], ["O", 0.688, 0.7859, 0.9723], ["O", 0.3524, 0.8413, 0.989], ["O", 0.1029, 0.7351, 0.9236], ["O", 0.2871, 0.3589, 0.0391], ["O", 0.5216, 0.4579, 0.4573], ["O", 0.5018, 0.8917, 0.7484], ["O", 0.6316, 0.988, 0.3818], ["La", 0.2088, 0.6532, 0.559], ["Al", 0.033, 0.5983, 0.8561], ["O", 0.7933, 0.959, 0.8486], ["O", 0.3226, 0.528, 0.8537], ["O", 0.125, 0.2478, 0.3895], ["O", 0.4556, 0.1705, 0.6751], ["La", 0.5825, 0.8741, 0.5434], ["O", 0.4164, 0.7533, 0.4273], ["Al", 0.3662, 0.4802, 0.7149], ["La", 0.5848, 0.9809, 0.9339], ["O", 0.2997, 0.5739, 0.1277], ["La", 0.2065, 0.2186, 0.2079], ["O", 0.8458, 0.5778, 0.6011], ["O", 0.9128, 0.2419, 0.8009], ["O", 0.9979, 0.4567, 0.7856], ["La", 0.5081, 0.0627, 0.2543], ["La", 0.4935, 0.4569, 0.152], ["O", 0.7802, 0.7413, 0.3085], ["O", 0.226, 0.1399, 0.5659], ["Al", 0.1878, 0.9441, 0.221], ["O", 0.9691, 0.3935, 0.4798], ["La", 0.775, 0.256, 0.1164], ["O", 0.7181, 0.5647, 0.0825], ["O", 0.789, 0.7689, 0.7431], ["O", 0.7246, 0.3922, 0.7752], ["O", 0.4925, 0.64, 0.0269], ["O", 0.5531, 0.3742, 0.9831], ["Al", 0.865, 0.5598, 0.0397], ["Al", 0.8686, 0.3837, 0.8284], ["La", 0.3984, 0.2498, 0.8759], ["Al", 0.6378, 0.6455, 0.984], ["O", 0.6788, 0.0874, 0.1297], ["Al", 0.9014, 0.5237, 0.4706], ["La", 0.1353, 0.5664, 0.2498], ["O", 0.2652, 0.3993, 0.6308], ["O", 0.1691, 0.9571, 0.8669], ["O", 0.756, 0.5037, 0.3955], ["La", 0.7513, 0.8886, 0.1768], ["Al", 0.6845, 0.6374, 0.3545], ["O", 0.0423, 0.6805, 0.7175], ["La", 0.6722, 0.1884, 0.7007], ["O", 0.9192, 0.8583, 0.0168], ["O", 0.1817, 0.8175, 0.4566]]}, "run_times": ["r²SCAN and HSE06 on the channel's crystal in our DFT code (8 atoms): 44 s on 16 vCPUs (Intel Xeon).", "melt, quench and vibrations of the glass with PET-MAD, 6 runs (105 atoms): 854 to 948 s each on 4 vCPUs (Intel Xeon).", "r²SCAN relaxation of the glass in our DFT code, 6 runs (105 atoms): 147 to 746 s each on 16 vCPUs (AMD EPYC, Intel Xeon).", "levels of the glass in our DFT code, once with HSE06 and twice with dielectric-dependent PBE0, 6 runs (105 atoms): 318 to 396 s each on 16 vCPUs (AMD EPYC, Intel Xeon).", "melt and quench of the insulator on the channel with PET-MAD, 10 runs (234 atoms): 1,223 to 1,320 s each on 16 vCPUs (AMD EPYC).", "r²SCAN relaxation of the stack in our DFT code, 10 runs (234 atoms): 222 to 521 s each on 16 vCPUs (AMD EPYC, Intel Xeon)."]}